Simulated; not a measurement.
{"step": "Si• + H₂O → Si–OH + H", "site": "a dangling bond on Si, backed by two O and one Si", "place": "1.4 Å into the amorphous SiO₂ from interface 1, Si(111) under SiO₂", "stack": "SiO₂ on Si(111)", "series": ["a molecule that passivates one dangling bond and frees an H atom (at H147, a dangling bond on Si, backed by two O and one Si) in a stack of SiO₂ on Si(111), by the molecule"], "model": "The clean cell has 273 atoms and is 11.5 × 13.3 Å in the plane. It repeats 18 Å of Si and 12 Å of amorphous SiO₂, with no vacuum. In the plane the Si has r²SCAN's lattice constant (a = 5.444 Å). The film is one small, fully bonded network of about 2.3 g/cm³, which stands in for the glass. The channel's atoms with one, two and three bonds to O number 10, 1 and 0 at interface 1, and 10, 0 and 0 at interface 2. The cell is one of 48 networks that were annealed by switching bonds under a model of springs, with six H atoms on chosen sorts of site. The learned potential PET-MAD relaxed the lowest, and r²SCAN chose among eight for a low energy, a clean gap, a small field in the channel and a usual density. The cell was aged until 47 anneals and pushes with PET-MAD proposed nothing that r²SCAN put 0.01 eV lower. r²SCAN then relaxed its atoms and its period. A real interface has many local structures, and this is only one.", "method": "Plane-wave PAW DFT in our DFT code, with waves that fade out about a cutoff of 510 eV and end at 561, the one k-point (¼, ¼, ¼) and 0.01 eV of Gaussian smearing. A model of springs sketched routes for this step, with its possible partners and the sides from which they meet. A learned potential followed those, and proposed 4 routes. The meta-GGA r²SCAN took a single point at each one's top, and relaxed the ends of each, with all atoms free in a fixed lattice. It ran a climbing-image nudged elastic band of five inner images on 2 of them, and the one with about the lowest top is given, with a preference for the named bonds and for low ends. That path's top came before one of its bonds broke, so it was run again for the part in which that breaks, which is the part given. The screened hybrid HSE06 then relaxed that route's ends and band again. The values in the double range-separated hybrid HISS and the long-range corrected hybrid LC-ωPBE are single points on HSE06's structures. The values in r²SCAN+rVV10 and the GGA RPBE are single points on r²SCAN's structures. The periodic images of each stage's fitted dipole are removed by this study's own model of layered dielectrics. Every functional's start, top and end were solved with a search for lower electronic states. This is one step at one site of one model, and another mechanism can be lower. The energies have no vibrations, tunnelling or temperature.", "known_errors": "Against 10 measured activation energies of H₂'s reaction with dangling bonds and of the H's loss, with zero-point terms, HSE06 was 0.35 eV off on average (16% of their size). That missed our marks, but beat predicting no change between like cases. The others' mean misses were: HISS 0.36 eV (17%), r²SCAN 0.39 eV (18%). At the Si and Ge of a channel, its barriers counted from H₂ in the gas were on average 0.33 eV too low (21%), and its energies to free an H atom 0.48 eV too high (18%). Some of the measured barriers count from H₂ dissolved in the oxide, which could move that first error by 0.1 eV (6%) either way. Those are all in Si, SiGe, SiC or SiO₂, and no other material's, passivant's or step's energy was checked. In 162 cases drawn at random, a wider search from another seed found a top over 0.1 eV lower in r²SCAN for 11, by up to 1.05 eV (65% of its barrier). In 124 cases, VASP's r²SCAN barrier on the same structures differed by 0.01 eV on average (0.9%). A site alone was relaxed once from the clean stack's structure, with no search for lower forms. ", "notes": ["In HSE06 and r²SCAN the step between the relaxed ends differs from its name, as Si146–O274 is bonded at both ends.", "In HSE06 and r²SCAN the H that is given off ends bonded to Si143, and not as a free atom.", "In HSE06 and r²SCAN the program warned that an end may lie above its minimum, which would make the barrier from it too low.", "In HSE06 the path dips at least 0.09 eV under its end on that side of the top, so the barrier from that dip is higher.", "This is only the part of a route in which O274–H276 breaks, and its start is a well on that route. ", "In r²SCAN another route's start, with the reactants placed otherwise, lies 0.17 eV under this one's, so the barrier from there is that much higher.", "In HSE06, HISS, LC-ωPBE, r²SCAN, r²SCAN+rVV10 and RPBE the start has an electron in the stack's own bands, or on atoms further from the site. Its energy then may depend on this thin cell, so no barrier or reaction energy uses it."], "conventions": "The reaction energy is the end's less the start's. Each is this route's own local minimum, with the reactants or the products side by side, and their lowest form can lie well under it. Atoms keep their numbers in the clean stack, but for added ones and the site's own H, which follow those, and z runs across the layers. Each near atom is given in one periodic image, so a bond may cross the cell's edge. An IAO charge is an atom's charge in our DFT code's intrinsic atomic orbitals.", "bonds_in_HSE06": {"broken": ["Si128–Si143", "O274–H276"], "formed": ["Si143–H276"]}, "paths": {"HSE06": {"distance_along_it_angstrom": [0.0, 0.93, 1.72, 2.46, 3.52, 4.32, 5.14], "uncorrected_energy_eV": [0.0, 0.18, 0.82, 0.27, 0.08, 0.19], "lengths_angstrom": {"Si128–Si143": [2.34, 2.32, 2.42, 2.45, 2.37, 2.45, 2.93], "Si143–H276": [2.89, 2.72, 1.95, 1.52, 1.51, 1.52, 1.48], "Si146–O274": [1.8, 1.82, 1.72, 1.63, 1.62, 1.62, 1.62], "O274–H276": [0.98, 0.97, 1.28, 2.11, 2.74, 2.42, 2.18]}}, "r²SCAN": {"distance_along_it_angstrom": [0.0, 0.63, 1.69, 2.51, 3.3, 4.02, 4.8], "uncorrected_energy_eV": [0.0, 0.06, 0.73, 0.13, 0.02, 0.07, 0.05], "lengths_angstrom": {"Si128–Si143": [2.34, 2.33, 2.42, 2.46, 2.38, 2.47, 2.92], "Si143–H276": [2.88, 2.85, 1.98, 1.52, 1.51, 1.52, 1.48], "Si146–O274": [1.8, 1.81, 1.72, 1.63, 1.63, 1.63, 1.62], "O274–H276": [0.99, 0.98, 1.27, 2.17, 2.62, 2.4, 2.2]}}}, "hydrogen's_vibrations_in_r²SCAN": {"moving_atoms_with_all_others_held": ["H276"], "harmonic_modes_per_cm": {"start": [765, 1214, 3243], "top": ["958i", 773, 1046], "end": [636, 851, 2168]}, "zero_point_energy_to_add_eV": {"barrier": {"H": -0.211, "D": -0.149}, "reverse_barrier": {"H": -0.114, "D": -0.081}, "reaction_energy": {"H": -0.097, "D": -0.069}}}, "electrons_in_HSE06": {"gap of Si, eV": 1.13, "start": {"iao_charges": {"H275": 0.4, "H276": 0.42, "Si146": 1.4}, "hirshfeld_spins": {"Si99": 0.01, "Si103": 0.01, "Si104": 0.01, "Si106": 0.01}}, "top": {"iao_charges": {"O274": -0.71, "H275": 0.42, "Si146": 1.43}, "hirshfeld_spins": {"Si143": 0.19, "H276": 0.18, "O274": 0.13, "Si123": 0.09}, "localised orbitals over the valence edge of Si": [{"eV": 0.37, "spin": "up", "filling": 1.0, "largest_shares": {"H276": 0.2, "Si143": 0.1, "Si123": 0.1, "O274": 0.08}}]}, "end": {"iao_charges": {"O274": -0.85, "H275": 0.39, "H276": -0.1, "Si146": 1.46}, "hirshfeld_spins": {"Si128": 0.4, "Si143": 0.09}}}, "ends_in_HSE06": {"start": [{"atom": "O274", "bonds_angstrom": {"H276": 0.984, "H275": 1.029, "Si146": 1.802}, "bond_angles_degrees": [106.8, 107.7, 114.0]}, {"atom": "H275", "bonds_angstrom": {"O274": 1.029}}, {"atom": "H276", "bonds_angstrom": {"O274": 0.984}}, {"atom": "Si146", "bonds_angstrom": {"O199": 1.62, "O256": 1.625, "O274": 1.802, "Si135": 2.314}, "bond_angles_degrees": [96.0, 102.4, 111.6, 112.3, 114.6, 117.8]}], "end": [{"atom": "O274", "bonds_angstrom": {"H275": 0.97, "Si146": 1.621}, "bond_angles_degrees": [112.4]}, {"atom": "H275", "bonds_angstrom": {"O274": 0.97}}, {"atom": "H276", "bonds_angstrom": {"Si143": 1.484}}, {"atom": "Si146", "bonds_angstrom": {"O274": 1.621, "O256": 1.652, "O199": 1.659, "Si135": 2.35}, "bond_angles_degrees": [104.4, 104.7, 107.9, 109.9, 114.1, 116.0]}]}, "near_atoms_in_HSE06_angstrom": {"start": {"H276": [0.06, 0.23, 0.95], "O274": [-0.81, -0.1, 1.28], "H275": [-0.8, 0.0, 2.3], "Si143": [1.5, 0.85, -1.46], "O235": [1.66, 1.2, 0.21], "Si146": [-2.22, 0.83, 0.65], "Si123": [1.44, -1.47, -2.12], "Si124": [-0.44, 1.89, -2.37], "Si135": [-2.36, 0.74, -1.66], "O256": [-1.82, 2.24, 1.33], "Si134": [-0.51, -2.75, -1.59], "O244": [-0.81, -3.19, -0.01], "O223": [0.74, 2.98, 1.8], "Si156": [2.15, 2.52, 1.11], "O239": [3.01, -0.82, 1.93], "Si174": [-0.73, 3.49, 1.39], "O199": [-3.47, 0.07, 1.35], "O152": [-0.91, 0.36, 3.77], "Si128": [3.35, 1.86, -2.49], "O250": [1.61, 0.2, 4.0], "H153": [-1.79, 0.58, 4.08], "O217": [-4.11, -2.24, 0.13], "O265": [0.36, -3.24, 3.44], "Si178": [-4.31, -1.35, 1.46], "Si162": [0.05, 4.91], "O220": [-3.73, -2.0, 2.8], "O224": [0.2, -1.45, 5.43], "O259": [-1.9, -2.65, 4.54]}, "top, those over 0.1 Å from the start": {"H276": [0.0, 0.0, 0.0], "O274": [-0.88, -0.22, 0.9], "H275": [-0.14, 1.81], "Si143": [1.32, 0.76, -1.22], "O235": [1.93, 1.3, 0.27], "Si135": [-2.47, 0.78, -1.67], "Si156": [2.22, 2.62, 1.17], "O152": [-0.85, 0.4, 3.69], "Si128": [3.17, 1.79, -2.38], "H153": [-1.75, 0.61, 3.95]}, "end, those over 0.1 Å from the start": {"H276": [0.08, -0.05], "O274": [-1.4, -0.49, 1.41], "H275": [-1.1, -0.27, 2.3], "Si143": [1.07, 0.59, -1.03], "O235": [2.05, 1.33, 0.1], "Si146": [-2.38, 0.66, 0.8], "Si135": [-2.43, 0.73, -1.55], "O256": [-1.87, 2.12, 1.39], "O223": [0.73, 2.9, 1.7], "Si174": [3.34, 1.4], "O199": [-3.9, 0.18, 1.25], "O152": [-0.93, 0.58, 3.89], "H153": [-1.74, 0.94, 4.25], "Si178": [-4.46, -1.34, 1.46]}}, "other_routes_in_r²SCAN": ["It came to the given one's energies again."], "run_times": ["r²SCAN relaxation in our DFT code (273 atoms): 68 s on 16 vCPUs (AMD EPYC).", "r²SCAN single point with a search for lower states in our DFT code, 5 runs (272 to 275 atoms): 159 to 374 s each on 16 vCPUs (AMD EPYC, Intel Xeon).", "sketches of the reaction's routes from a model of springs: 5 s on 2 vCPUs (AMD EPYC).", "searches for saddles and their ends with a learned potential, and not DFT (275 atoms): 189 s on one shared H100.", "r²SCAN single point in our DFT code, 4 runs (275 atoms): 134 to 182 s each on 16 vCPUs (Intel Xeon).", "r²SCAN relaxation of a reaction's end in our DFT code, 11 runs (272 to 275 atoms): 182 to 592 s each on 16 vCPUs (AMD EPYC, AMD EPYC 9R45, Intel Xeon, Intel Xeon 6975P-C, Intel Xeon Platinum 8488C).", "r²SCAN elastic band in our DFT code, 3 runs (275 atoms): 1,769 to 5,783 s each on 32 vCPUs (AMD EPYC, Intel Xeon).", "HSE06 relaxation in our DFT code (273 atoms): 340 s on 16 vCPUs (AMD EPYC).", "HSE06 single point with a search for lower states in our DFT code (273 atoms): 35 s on one H200.", "HSE06 relaxation of a reaction's end in our DFT code, 2 runs (275 atoms): 23 to 24 s each on one H100.", "HSE06 elastic band in our DFT code (275 atoms): 281 s on one H100.", "HSE06 single point with a search for lower states in our DFT code, 4 runs (272 to 275 atoms): 39 to 56 s each on one H100.", "HSE06 relaxation of a reaction's end in our DFT code (272 atoms): 24 s on one H200.", "HISS single point with a search for lower states in our DFT code, 4 runs (272 to 275 atoms): 51 to 90 s each on one H100.", "HISS single point with a search for lower states in our DFT code (273 atoms): 85 s on one H200.", "RPBE single point with a search for lower states in our DFT code, 5 runs (272 to 275 atoms): 81 to 293 s each on 16 vCPUs (AMD EPYC).", "r²SCAN+rVV10 single point with a search for lower states in our DFT code, 5 runs (272 to 275 atoms): 128 to 459 s each on 16 vCPUs (AMD EPYC, Intel Xeon).", "LC-ωPBE single point with a search for lower states in our DFT code, 4 runs (272 to 275 atoms): 98 to 140 s each on one H100.", "LC-ωPBE single point with a search for lower states in our DFT code (273 atoms): 81 s on one H200.", "r²SCAN displacements of hydrogen in our DFT code, 3 runs (275 atoms): 346 to 460 s each on 16 vCPUs (AMD EPYC)."]}